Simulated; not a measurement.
{"material": "amorphous SiO₂/largely crystalline HfO₂ with an oxide layer of 50% B and 50% Bi", "family": "dipole layers between amorphous silica and largely crystalline hafnia", "design": {"dopant": "Bi", "codopant": "B", "share": 50}, "added_cations_1e14_per_cm2": {"B": 3.63, "Bi": 3.63}, "method": "Learned potentials made this structure. NEP89 quenched the two films, and PET-MAD relaxed them, and then, with every mass set to 25 u, melted the middle of the stack at 5000 K, held it at 3200 K for 4.5 ps, cooled it to 1400 K in 9 ps and then to 100 K, and relaxed it. r²SCAN at 500 eV (PAW, Γ point, dipole correction) then relaxed it for up to 12 steps, towards 0.12 eV/Å. Atoms tagged 0 stayed where the potentials put them, and those tagged 2 moved as one body. The undoped stacks' and crystalline oxides' values were calculated beforehand in the DFT code, with the same PAW files. A threshold shift is the vacuum step of a blank, which is the same stack with a layer of HfO₂, less this stack's.", "check_against_measurements": "This method missed its check: for six elements, differences between mean shifts were 0.32 V off, where 0.25 was allowed and predicting no change gives 0.44. That supports a large change's direction, and not its size. The other quantities are unchecked. No measured shift was compared for B. No measured shift was compared for Bi.", "limits": "There is no silicon channel, gate metal or fixed charge, and the layer was put at the interface by hand. The potentials have no explicit long-range electrostatics. PET-MAD's energies favour large dipoles more than r²SCAN's do, so it probably exaggerates differences between layers. The slab's free faces can set its gap. The melt's height is fixed by an assumed volume for each oxide, which the added thickness mostly repeats.", "note": "This is one small glass. Its step scatters from glass to glass by 0.6 to 1.2 V, depending on the layer, so only the mean of many is a prediction. A state's shares are as the DFT code divides it among the atoms, and another division would give other shares.", "zero_of_the_shifts": "The blank only adds HfO₂ to HfO₂, which should shift nothing, yet its vacuum step lies 0.26 ± 0.05 V from that of the stack with no layer, for an unknown cause. So the zero of these shifts is unsure by about that much, and those from the blank were mostly more negative than the measured ones.", "threshold_shift_of_all_cells_V": {"mean": -0.601, "standard_error": 0.066, "cells": 128, "mean_from_the_stack_with_no_layer": -0.336}, "r2SCAN": {"vacuum_step_hafnia_less_silica_eV": -1.256, "slab_gap_eV": 3.907, "highest_filled_state_shares": {"Si": 0.0, "O": 0.94, "Hf": 0.06, "Bi": 0.0, "B": 0.0}, "lowest_empty_state_shares": {"Si": 0.03, "O": 0.47, "Hf": 0.04, "Bi": 0.45, "B": 0.01}, "threshold_shift_V": -0.676, "largest_force_left_eV_per_angstrom": 0.117, "dopants": {"B": {"effective_coordination_number": 2.98, "oxygen_bond_angstrom": 1.37, "share_of_its_oxygens_on_Si": 0.55, "share_of_its_oxygens_on_Hf": 0.27}, "Bi": {"effective_coordination_number": 3.31, "oxygen_bond_angstrom": 2.15, "share_of_its_oxygens_on_Si": 0.55, "share_of_its_oxygens_on_Hf": 0.27}}, "Si_O_Si_bridges": 39, "oxygens_on_one_Si": 18, "O_O_bonds": 0}, "structure_from_the_learned_potentials": {"cell_angstrom": [10.5, 10.5, 29.0], "elements": "Si O O O O Si Si O O O Si O Si O O Si Si O Si Si O O O O O O O Si O O Si O O O O O O O Si O Si Si O O Si O Si O O O O Si O O O O Si O O O Si O O Si O O Si O O Si Si Si O Hf Hf O O O O O O O O Hf O Hf O O O O O Hf O Hf O Hf O O O O O Hf Hf O O Hf Hf O O O O O Hf Hf O O O O Hf Hf O O O O Hf Hf O O O O Hf Hf O O Hf Hf O Hf Hf O O O Hf O O O O Bi O O B B O O B Bi O Bi Bi O O O O B", "tags": "00000101101101110010101010110010110000110110010101101101111000011010010022122212111111222121212112212111221211122211112212211211122222211221221111111111111111111111", "positions_angstrom": [[2.89, 8.423, 5.722], [7.888, 6.806, 6.07], [8.286, 2.009, 7.048], [9.665, 8.575, 5.574], [4.387, 8.602, 5.146], [9.861, 2.035, 16.865], [6.776, 9.222, 8.603], [4.18, 3.49, 9.738], [8.364, 2.599, 16.381], [8.072, 8.752, 7.739], [0.99, 10.006, 12.317], [9.78, 6.769, 10.611], [1.938, 3.24, 6.789], [7.225, 10.42, 9.566], [9.74, 6.428, 13.259], [8.939, 5.566, 9.88], [1.843, 8.073, 8.263], [3.144, 2.26, 6.309], [10.451, 7.2, 12.039], [1.388, 6.0, 6.263], [5.993, 1.923, 10.484], [4.971, 0.527, 5.556], [2.445, 9.47, 12.798], [1.742, 9.541, 5.364], [9.675, 4.156, 10.251], [8.966, 5.626, 8.258], [7.468, 5.458, 10.6], [9.929, 6.092, 14.87], [0.643, 9.047, 7.722], [0.4, 2.81, 6.484], [0.396, 1.517, 10.125], [2.182, 4.626, 6.026], [1.556, 6.816, 12.087], [5.902, 4.296, 14.972], [7.006, 9.18, 5.311], [5.868, 2.868, 6.001], [1.496, 6.551, 7.795], [10.315, 5.756, 5.966], [2.572, 6.757, 10.81], [6.191, 7.993, 9.525], [8.16, 8.385, 6.145], [6.365, 0.401, 10.881], [2.956, 8.971, 15.746], [10.125, 0.452, 6.094], [8.85, 5.644, 6.635], [1.64, 2.566, 10.549], [0.329, 9.528, 6.184], [2.045, 7.953, 9.834], [4.987, 1.571, 8.06], [9.597, 1.958, 11.015], [4.811, 2.5, 13.266], [9.874, 1.693, 7.066], [0.926, 0.139, 10.807], [5.108, 9.822, 10.972], [2.157, 7.042, 5.286], [7.184, 0.336, 12.26], [5.423, 8.186, 10.944], [2.433, 5.222, 10.341], [10.369, 8.803, 12.287], [5.635, 9.435, 7.476], [4.702, 1.822, 6.468], [6.578, 3.609, 8.362], [3.113, 8.473, 7.339], [5.113, 4.071, 13.547], [0.609, 0.706, 13.392], [1.97, 3.516, 8.374], [2.578, 3.696, 9.818], [10.328, 1.296, 8.55], [8.047, 4.34, 6.17], [5.455, 2.676, 9.166], [7.188, 3.207, 6.892], [5.518, 9.542, 5.863], [3.464, 2.098, 22.026], [10.464, 0.627, 23.419], [0.096, 7.316, 19.605], [6.96, 2.097, 22.031], [5.209, 4.585, 23.796], [5.215, 7.026, 23.847], [3.235, 9.027, 18.108], [5.216, 9.834, 23.792], [7.558, 10.048, 15.833], [8.017, 3.51, 11.864], [6.369, 0.589, 18.599], [3.121, 10.234, 19.651], [6.956, 5.695, 17.822], [10.463, 4.155, 19.56], [10.461, 4.625, 21.839], [10.458, 7.349, 22.034], [10.469, 9.876, 21.835], [7.47, 8.547, 18.112], [1.716, 9.831, 23.79], [5.833, 7.378, 18.399], [3.461, 4.626, 21.84], [3.28, 4.887, 19.783], [10.462, 2.1, 22.033], [6.674, 4.363, 19.584], [1.562, 8.704, 20.264], [3.462, 7.346, 22.036], [8.71, 4.585, 23.794], [9.534, 5.806, 18.989], [6.966, 7.344, 22.028], [9.176, 9.076, 16.648], [7.306, 4.426, 16.294], [6.266, 3.206, 17.741], [1.716, 1.773, 23.842], [3.465, 0.627, 23.417], [7.001, 1.108, 16.889], [8.708, 7.029, 23.854], [0.974, 5.604, 15.122], [3.767, 1.28, 18.619], [8.952, 8.514, 20.279], [3.468, 9.871, 21.836], [6.962, 5.879, 23.423], [8.71, 3.215, 22.321], [5.102, 3.406, 20.211], [5.423, 8.709, 20.021], [5.204, 5.929, 19.683], [8.562, 3.566, 20.12], [6.961, 0.629, 23.422], [8.712, 8.465, 22.318], [1.475, 0.782, 19.687], [1.71, 4.581, 23.795], [8.716, 9.838, 23.787], [3.504, 4.385, 17.931], [4.211, 2.667, 17.389], [1.711, 8.462, 22.318], [8.854, 4.947, 15.213], [1.563, 5.931, 19.602], [0.023, 3.1, 17.846], [5.21, 1.778, 23.849], [5.211, 3.217, 22.321], [5.215, 8.463, 22.32], [1.706, 7.024, 23.848], [6.963, 9.875, 21.838], [10.457, 5.877, 23.424], [7.237, 9.819, 19.77], [1.798, 3.477, 20.236], [1.713, 3.215, 22.319], [3.459, 5.877, 23.426], [10.445, 8.772, 18.214], [8.71, 1.778, 23.848], [6.963, 4.622, 21.84], [10.339, 10.293, 19.732], [9.474, 7.37, 15.744], [3.002, 2.746, 15.701], [0.191, 1.766, 15.469], [4.082, 7.244, 11.129], [3.922, 0.975, 14.396], [5.27, 1.396, 15.989], [9.417, 0.618, 17.564], [0.176, 0.589, 14.702], [3.596, 8.563, 16.892], [5.155, 9.554, 14.063], [4.657, 7.661, 16.828], [9.084, 3.209, 11.057], [7.215, 9.191, 13.546], [3.695, 4.893, 13.66], [3.597, 8.059, 13.955], [1.908, 3.9, 14.27], [10.287, 9.919, 15.205], [6.325, 7.799, 12.209], [8.67, 0.662, 20.13], [6.012, 4.7, 12.333], [7.159, 4.568, 11.614]]}, "structure_after_r2SCAN": {"cell_angstrom": [10.5, 10.5, 29.0], "elements": "Si O O O O Si Si O O O Si O Si O O Si Si O Si Si O O O O O O O Si O O Si O O O O O O O Si O Si Si O O Si O Si O O O O Si O O O O Si O O O Si O O Si O O Si O O Si Si Si O Hf Hf O O O O O O O O Hf O Hf O O O O O Hf O Hf O Hf O O O O O Hf Hf O O Hf Hf O O O O O Hf Hf O O O O Hf Hf O O O O Hf Hf O O O O Hf Hf O O Hf Hf O Hf Hf O O O Hf O O O O Bi O O B B O O B Bi O Bi Bi O O O O B", "tags": "00000101101101110010101010110010110000110110010101101101111000011010010022122212111111222121212112212111221211122211112212211211122222211221221111111111111111111111", "positions_angstrom": [[2.89, 8.423, 5.722], [7.888, 6.806, 6.07], [8.286, 2.009, 7.048], [9.665, 8.575, 5.574], [4.387, 8.602, 5.146], [9.787, 2.198, 16.691], [6.776, 9.222, 8.603], [4.178, 3.507, 9.717], [8.296, 2.751, 16.208], [8.072, 8.752, 7.739], [1.046, 10.066, 12.254], [9.845, 6.871, 10.546], [1.938, 3.24, 6.789], [7.232, 10.45, 9.525], [9.732, 6.483, 13.171], [8.997, 5.645, 9.872], [1.843, 8.073, 8.263], [3.144, 2.26, 6.309], [10.488, 7.273, 11.994], [1.388, 6.0, 6.263], [5.995, 1.949, 10.471], [4.971, 0.527, 5.556], [2.508, 9.523, 12.662], [1.742, 9.541, 5.364], [9.728, 4.245, 10.29], [8.966, 5.626, 8.258], [7.532, 5.576, 10.583], [9.924, 6.235, 14.796], [0.643, 9.047, 7.722], [0.4, 2.81, 6.484], [0.392, 1.566, 10.112], [2.182, 4.626, 6.026], [1.576, 6.839, 12.075], [5.874, 4.478, 14.841], [7.006, 9.18, 5.311], [5.868, 2.868, 6.001], [1.496, 6.551, 7.795], [10.315, 5.756, 5.966], [2.594, 6.784, 10.802], [6.22, 8.001, 9.536], [8.16, 8.385, 6.145], [6.392, 0.433, 10.846], [2.888, 9.218, 15.59], [10.125, 0.452, 6.094], [8.85, 5.644, 6.635], [1.638, 2.612, 10.56], [0.329, 9.528, 6.184], [2.045, 7.974, 9.83], [4.987, 1.571, 8.06], [9.595, 2.031, 10.994], [4.789, 2.663, 13.128], [9.874, 1.693, 7.066], [0.933, 0.179, 10.747], [5.14, 9.851, 10.943], [2.157, 7.042, 5.286], [7.237, 0.398, 12.204], [5.438, 8.211, 10.943], [2.456, 5.255, 10.318], [10.421, 8.868, 12.273], [5.635, 9.435, 7.476], [4.702, 1.822, 6.468], [6.578, 3.609, 8.362], [3.113, 8.473, 7.339], [5.083, 4.226, 13.425], [0.709, 0.801, 13.303], [1.97, 3.516, 8.374], [2.581, 3.724, 9.814], [10.328, 1.296, 8.55], [8.047, 4.34, 6.17], [5.45, 2.688, 9.156], [7.188, 3.207, 6.892], [5.518, 9.542, 5.863], [3.346, 2.248, 21.845], [10.346, 0.777, 23.238], [-0.014, 7.474, 19.432], [6.842, 2.247, 21.849], [5.091, 4.735, 23.614], [5.097, 7.176, 23.665], [3.127, 9.173, 17.962], [5.098, 9.984, 23.611], [7.463, 10.215, 15.694], [8.004, 3.594, 11.828], [6.24, 0.722, 18.421], [3.01, 10.404, 19.489], [6.844, 5.864, 17.67], [10.354, 4.32, 19.387], [10.343, 4.775, 21.658], [10.34, 7.498, 21.852], [10.351, 10.026, 21.653], [7.359, 8.694, 17.934], [1.599, 9.981, 23.609], [5.707, 7.54, 18.229], [3.343, 4.776, 21.659], [3.162, 5.051, 19.608], [10.344, 2.25, 21.851], [6.554, 4.534, 19.425], [1.446, 8.871, 20.081], [3.344, 7.496, 21.855], [8.592, 4.735, 23.613], [9.454, 5.964, 18.766], [6.848, 7.494, 21.846], [9.089, 9.238, 16.508], [7.256, 4.582, 16.178], [6.204, 3.348, 17.586], [1.598, 1.923, 23.661], [3.347, 0.777, 23.236], [6.913, 1.28, 16.742], [8.59, 7.179, 23.672], [0.971, 5.778, 15.068], [3.637, 1.432, 18.417], [8.833, 8.662, 20.095], [3.35, 10.021, 21.654], [6.844, 6.028, 23.242], [8.592, 3.365, 22.14], [4.993, 3.559, 20.026], [5.311, 8.85, 19.845], [5.087, 6.1, 19.532], [8.461, 3.742, 19.94], [6.843, 0.779, 23.24], [8.594, 8.615, 22.137], [1.371, 0.946, 19.547], [1.592, 4.731, 23.613], [8.598, 9.988, 23.605], [3.447, 4.566, 17.756], [4.132, 2.836, 17.226], [1.594, 8.612, 22.137], [8.854, 5.108, 15.189], [1.475, 6.112, 19.438], [-0.061, 3.267, 17.674], [5.092, 1.928, 23.668], [5.093, 3.367, 22.14], [5.097, 8.613, 22.138], [1.588, 7.173, 23.667], [6.845, 10.024, 21.656], [10.339, 6.027, 23.243], [7.124, 9.968, 19.594], [1.692, 3.645, 20.051], [1.595, 3.365, 22.138], [3.341, 6.026, 23.245], [10.352, 8.93, 18.046], [8.592, 1.928, 23.667], [6.845, 4.772, 21.658], [10.24, 10.451, 19.559], [9.436, 7.55, 15.59], [2.949, 2.932, 15.523], [0.153, 1.927, 15.317], [4.098, 7.274, 11.101], [3.882, 1.133, 14.226], [5.191, 1.572, 15.829], [9.355, 0.782, 17.402], [0.159, 0.739, 14.574], [3.498, 8.768, 16.733], [5.159, 9.714, 13.964], [4.558, 7.855, 16.632], [9.096, 3.29, 11.055], [7.228, 9.285, 13.516], [3.667, 5.053, 13.523], [3.654, 8.193, 13.906], [1.863, 4.101, 14.123], [10.174, 10.094, 15.049], [6.293, 7.839, 12.24], [8.556, 0.804, 19.94], [6.008, 4.84, 12.23], [7.178, 4.679, 11.568]]}, "run_times": ["melt and quench of 2 cells with the learned potential PET-MAD, 64 runs (164 atoms): 2,165 to 8,249 s each on 4 vCPUs (AMD EPYC, Intel Xeon).", "r²SCAN relaxation, 128 runs (164 atoms): 113 to 926 s each on 16 vCPUs (AMD EPYC, Intel Xeon).", "HSE06 single point, 4 runs (164 atoms): 850 to 1,168 s each on 16 vCPUs (Intel Xeon)."]}